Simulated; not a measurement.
{"formula": "Ce2MnUS5", "space_group": "Cmc2_1", "property": "a calculation that gave no result", "of": {"calculation": "relaxation and ground state"}, "method": {"name": "r²SCAN", "program": "dft"}, "structure": {"left_out_as_possibly_compressed": true, "relaxed_in": null, "starting_structure": "a calculated one from the Alexandria database"}, "notes_on_the_results": {"notes": ["It was stopped before it finished."]}, "run_times": {"relaxation_and_ground_state": ["The learned potential PET-OMat, first guess at the structure, which DFT may not use (18 atoms): 14 s on 4 vCPUs (AMD EPYC).", "r²SCAN single point (18 atoms, 24 k-points, spin-polarised): 19 min on 4 vCPUs (Intel Xeon).", "r²SCAN single point, 57 runs (spin-polarised): from 2.8 min (18 atoms, 80 k-points, light settings) to 78 min (36 atoms, 40 k-points, light settings) on 16 vCPUs, summing to 20 h.", "r²SCAN single point, 4 runs (36 atoms, 120 k-points, spin-polarised): 28 min to 1.8 h each on 32 vCPUs, summing to 4.5 h.", "r²SCAN relaxation, 3 runs (18 atoms, spin-polarised): from 48 min (120 k-points, 19 steps) to 78 min (120 k-points, 13 steps) on 16 vCPUs (Intel Xeon), summing to 3.1 h.", "r²SCAN relaxation, 3 runs (18 atoms, spin-polarised): from 19 min (240 k-points, 8 steps) to 56 min (240 k-points, 17 steps) on 32 vCPUs, summing to 2.1 h.", "r²SCAN single point, with its SCF unconverged, 12 runs (spin-polarised): from 2.5 min (18 atoms, 80 k-points, light settings) to 44 min (36 atoms, 120 k-points) on 16 vCPUs, summing to 2.6 h.", "r²SCAN relaxation, with its SCF unconverged, 6 runs (spin-polarised): from 4.6 min (18 atoms, 120 k-points) to 18 min (36 atoms, 60 k-points) on 16 vCPUs, summing to 57 min.", "r²SCAN relaxation, unfinished, 2 runs (36 atoms, 60 k-points, spin-polarised): 5.0 h each on 32 vCPUs (Intel Xeon).", "Together these used 964 vCPU-hours."]}}